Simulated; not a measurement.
{"formula": "CuI", "space_group": "F-43m", "property": "the optical frequencies, with the atoms that move in each", "method": {"name": "lattice dynamics at Γ, starting from the crystal as relaxed in r²SCANh", "program": "our DFT code", "run_in": "r²SCANh", "as_run": ["Our DFT code calculated the vibrations at Γ by perturbation theory in r²SCANh, for the relaxed crystal."], "in_general": "The harmonic frequencies at the zone centre of the primitive cell are calculated in the ground state's own method and magnetic order, for a metal or an insulator. They leave out the longitudinal shift, anharmonicity and the rest of the zone, so they can't show that a crystal is stable. Against 15 or more crystals' measurements, r²SCAN's and HSE06's highest frequency was typically 2 or 3% off, more if soft. Our DFT code gives the force constants, or VASP the forces on displaced atoms, from which our own scripts take them. The scripts impose the crystal's symmetry and the acoustic sum rule, and find the modes."}, "notes": ["Our DFT code calculated the vibrations at Γ by perturbation theory in r²SCANh, for the relaxed crystal."], "values": {"lowest_optical_vibration_at_Γ_in_cm⁻¹": 128, "highest_vibration_at_Γ_without_the_longitudinal_shift_in_cm⁻¹": 128}, "structure": {"cell": {"a": 6.04}, "sites": [["Cu", "4a", 0, 0, 0], ["I", "4c", 0.25, 0.25, 0.25]], "relaxed_in": "r²SCANh", "starting_structure": "a measured one from the Crystallography Open Database"}, "notes_on_the_results": {"notes": ["Optical vibrations at Γ in cm⁻¹: 128 (×3). Its kinetic energy is 67% Cu and 33% I. In a polar crystal these are the transverse frequencies.", "Each element's frequency in cm⁻¹, if one of its atoms moved in every primitive cell, all in step, with the other atoms held, as a root mean square over sites and directions: Cu 104 and I 74. The root mean square of all the frequencies at Γ, with the three acoustic ones as zero, is 90 cm⁻¹."]}, "run_times": {"this_calculation": ["Our DFT code, r²SCANh DFPT Γ-point phonons with their ground state (2 atoms, 7×7×7 k-mesh): 53 s on 16 vCPUs (Intel Xeon)."]}}